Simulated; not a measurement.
{"formula": "Tl2PdCl4", "space_group": "P4/mmm", "property": "spin–orbit splittings at the band edges", "method": {"name": "r²SCAN with spin–orbit coupling", "program": "dft", "known_error": "In our tests on 11 semiconductors with no atom heavier than tellurium, r²SCAN's split-off energies were typically 5% under the measured ones (in Carrier and Wei, arXiv:cond-mat/0403409), while its gaps are usually too narrow, and its spin splittings have had only one test against measurement (Sakano et al., arXiv:1205.3005)."}, "notes": ["The bands, and so the gap, were made self-consistent with spin–orbit coupling, with no atom moved.", "The crystal has an inversion, which with time reversal keeps every level twofold, so no band's spins are split."], "caution": "The crystal's structure or ground state is in some doubt; see the notes after the results.", "values": {"r²SCAN_gap_without_the_coupling_eV": 0.96, "r²SCAN_gap_with_the_coupling_eV": 0.95, "valence_top_at": "Γ", "conduction_bottom_at": "M", "valence_spin_splitting_meV": 0, "valence_spin_splitting_coefficient_α_eV_Å": 0, "conduction_spin_splitting_meV": 0, "conduction_spin_splitting_coefficient_α_eV_Å": 0}, "structure": {"cell": {"a": 7.081, "c": 4.136}, "sites": [["Tl", "2e", 0, 0.5, 0.5], ["Pd", "1a", 0, 0, 0], ["Cl", "4j", 0.2312, 0.2312, 0]], "relaxed_in": "r²SCAN+rVV10", "starting_structure": "a measured one from the Crystallography Open Database"}, "ground_state": {"method": "r²SCAN+rVV10", "program": "dft", "energy_above_hull_meV_per_atom": 11, "magnetic_order": "none"}, "notes_on_the_results": {"notes": ["Without the coupling, neither edge is a threefold level that lies clear of the other bands, so no split-off energy is given.", "The remaining notes are on the crystal's structure and ground state.", "Its volume ends 6% smaller than in the measured structure from which it began, which is beyond the usual error.", "In our tests on compounds of Rh, Ir, Pd, Pt or Au with oxygen or a halogen, so narrow a gap in r²SCAN+rVV10 was typically 45 to 65% narrower than HSE06's, which may itself be too wide."]}, "run_times": {"this_property": ["r²SCAN single point, 2 runs (7 atoms): 6 s (48 k-points) and 9 s (180 k-points) on 4 vCPUs (AMD EPYC).", "r²SCAN single point with band energies, 3 runs (7 atoms, 108 k-points): from 7 s (bands at 19 k-points) to 14 s (bands at 74 k-points) on 4 vCPUs (AMD EPYC), summing to 28 s.", "r²SCAN+SOC single point with band energies (7 atoms, 72 k-points, with a search for the band edges over many further k-points): 7 s on 16 vCPUs (AMD EPYC).", "Together these used 4.7 vCPU-minutes."]}}